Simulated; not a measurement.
{"formula": "InV3O9", "space_group": "C2/c", "property": "elastic stiffness", "method": {"name": "r²SCAN, from the stresses under strains of about 1% with the atoms relaxed, at 0 K", "program": "dft", "known_error": "In our tests of r²SCAN on semiconductors and insulators without moments, the bulk modulus was typically 6% from the measured one (167 crystals), and the shear modulus 4%, mostly too high (57)."}, "notes": ["The constants are the independent ones, in Voigt's notation, with x along a and y in the plane of a and b.", "The first three moduli are a polycrystal's, as Hill's means of Reuss's and Voigt's bounds, and they give the sound speeds and the Debye temperature. The hydrostatic bulk modulus is a single crystal's, in the limit of zero pressure. The minimum conductivity is Cahill's estimate of what vibrations alone would carry in the same solid fully disordered, at high temperature, and isn't the crystal's.", "An elastically stable crystal can still have unstable vibrations.", "The remaining notes are on the crystal's structure and ground state.", "In our tests on thirteen oxides of pentavalent V, the gap in r²SCAN was from 13% narrower than the measured one to 30% wider, and more often wider."], "values": {"bulk_modulus_GPa": 32.8, "shear_modulus_GPa": 21.1, "young_modulus_GPa": 52.1, "poisson_ratio": 0.23, "elastically_stable": true, "elastic_constants_GPa": {"C11": 51.8, "C12": 23.4, "C13": 11.9, "C22": 76.8, "C23": 27.8, "C33": 53.5, "C44": 13.2, "C55": 30.3, "C66": 29.6, "C15": -3.6, "C25": 7.8, "C35": 6.9, "C46": 1.9}, "density_g_per_cm3": 3.14, "hydrostatic_bulk_modulus_GPa": 31.3, "bulk_modulus_bounds_GPa": [31.3, 34.3], "shear_modulus_bounds_GPa": [19.6, 22.6], "universal_anisotropy_index": 0.84, "bulk_over_shear_modulus": 1.55, "young_moduli_along_x_y_z_GPa": [43.0, 55.1, 42.5], "linear_compressibilities_along_x_y_z_per_TPa": [14.2, 3.96, 13.8], "longitudinal_sound_speed_km_per_s": 4.4, "transverse_sound_speed_km_per_s": 2.59, "mean_sound_speed_km_per_s": 2.87, "debye_temperature_K": 334, "minimum_lattice_thermal_conductivity_W_per_m_K": 0.82}, "structure": {"cell": {"a": 14.443, "b": 7.193, "c": 10.341, "beta": 125.92}, "sites": [["In", "4c", 0.25, 0.25, 0], ["V", "4e", 0, 0.4651, 0.25], ["V", "8f", 0.1159, 0.1016, 0.1773], ["O", "4a", 0, 0, 0], ["O", "8f", 0.0692, 0.3217, 0.193], ["O", "8f", 0.0967, 0.4039, 0.9025], ["O", "8f", 0.1534, 0.0296, 0.8324], ["O", "8f", 0.2252, 0.1266, 0.1666]], "relaxed_in": "r²SCAN", "starting_structure": "a calculated one from the Alexandria database"}, "ground_state": {"method": "r²SCAN", "program": "dft", "energy_above_hull_meV_per_atom": 0, "magnetic_order": "none"}, "run_times": {"this_property": ["r²SCAN relaxation in a fixed cell for the elastic constants, 9 runs (26 atoms, 45 k-points): from 14 s (3 steps) to 57 s (5 steps) on 16 vCPUs, summing to 4.3 min."]}}